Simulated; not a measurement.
{"material": "amorphous SiO₂/largely crystalline HfO₂ with an oxide layer of 75% Ta and 25% Ce", "family": "dipole layers between amorphous silica and largely crystalline hafnia", "design": {"dopant": "Ce", "codopant": "Ta", "share": 75}, "added_cations_1e14_per_cm2": {"Ce": 1.81, "Ta": 5.44}, "method": "Learned potentials made this structure. NEP89 quenched the two films, and PET-MAD relaxed them, and then, with every mass set to 25 u, melted the middle of the stack at 5000 K, held it at 3200 K for 4.5 ps, cooled it to 1400 K in 9 ps and then to 100 K, and relaxed it. r²SCAN at 500 eV (PAW, Γ point, dipole correction) then relaxed it for up to 12 steps, towards 0.12 eV/Å. Atoms tagged 0 stayed where the potentials put them, and those tagged 2 moved as one body. The undoped stacks' and crystalline oxides' values were calculated beforehand in the DFT code, with the same PAW files. A threshold shift is the vacuum step of a blank, which is the same stack with a layer of HfO₂, less this stack's.", "check_against_measurements": "This method missed its check: for six elements, differences between mean shifts were 0.32 V off, where 0.25 was allowed and predicting no change gives 0.44. That supports a large change's direction, and not its size. The other quantities are unchecked. No measured shift was compared for Ce.", "limits": "There is no silicon channel, gate metal or fixed charge, and the layer was put at the interface by hand. The potentials have no explicit long-range electrostatics. PET-MAD's energies favour large dipoles more than r²SCAN's do, so it probably exaggerates differences between layers. The slab's free faces can set its gap. The melt's height is fixed by an assumed volume for each oxide, which the added thickness mostly repeats.", "note": "This is one small glass. Its step scatters from glass to glass by 0.6 to 1.2 V, depending on the layer, so only the mean of many is a prediction. A state's shares are as the DFT code divides it among the atoms, and another division would give other shares.", "zero_of_the_shifts": "The blank only adds HfO₂ to HfO₂, which should shift nothing, yet its vacuum step lies 0.26 ± 0.05 V from that of the stack with no layer, for an unknown cause. So the zero of these shifts is unsure by about that much, and those from the blank were mostly more negative than the measured ones.", "threshold_shift_of_all_cells_V": {"mean": -0.377, "standard_error": 0.063, "cells": 125, "mean_from_the_stack_with_no_layer": -0.113}, "r2SCAN": {"vacuum_step_hafnia_less_silica_eV": -0.893, "slab_gap_eV": 1.581, "highest_filled_state_shares": {"O": 0.96, "Si": 0.0, "Hf": 0.04, "Ta": 0.0, "Ce": 0.0}, "lowest_empty_state_shares": {"O": 0.04, "Si": 0.0, "Hf": 0.0, "Ta": 0.0, "Ce": 0.95}, "threshold_shift_V": 0.097, "largest_force_left_eV_per_angstrom": 0.087, "dopants": {"Ce": {"effective_coordination_number": 4.75, "oxygen_bond_angstrom": 2.212, "share_of_its_oxygens_on_Si": 0.1, "share_of_its_oxygens_on_Hf": 0.7}, "Ta": {"effective_coordination_number": 5.21, "oxygen_bond_angstrom": 1.954, "share_of_its_oxygens_on_Si": 0.31, "share_of_its_oxygens_on_Hf": 0.5}}, "Si_O_Si_bridges": 42, "oxygens_on_one_Si": 12, "O_O_bonds": 0}, "structure_from_the_learned_potentials": {"cell_angstrom": [10.5, 10.5, 29.0], "elements": "O Si O O Si O O O Si O O O Si Si O O Si O O Si Si Si O O O O O O O Si Si O O Si O Si Si O Si O O O O O O O Si O O Si O Si O Si O Si O O O Si O O O Si O O Si Si O O O O O O Hf O O Hf O Hf O Hf O O Hf O O O O O O Hf O O Hf Hf O O Hf O Hf O O O O O O Hf Hf Hf O Hf O Hf Hf O Hf O O O O Hf O O O Hf Hf O O Hf O O O Hf O O Hf O O O Hf O O O O O O O O Ta O O Ce O O O Ta Ta Ta O Ce O O O O Ta O Ta O O O", "tags": "111010011110011110000000011011011100110100001000111110100110100100001011222122221211212122112121111122112111112221121122112212211222121112221221111111111111111111111111111", "positions_angstrom": [[9.373, 6.805, 11.545], [9.452, 8.411, 11.864], [5.977, 6.16, 8.927], [5.727, 4.44, 7.174], [5.953, 7.528, 10.98], [9.86, 3.636, 5.774], [4.069, 10.345, 7.513], [6.121, 6.038, 11.646], [7.969, 8.768, 14.59], [6.82, 3.776, 9.463], [3.372, 10.166, 13.638], [3.89, 1.062, 5.17], [5.192, 7.603, 5.958], [2.063, 0.91, 10.721], [0.531, 5.198, 10.025], [3.156, 5.831, 9.036], [1.554, 6.188, 9.202], [2.062, 2.992, 5.523], [9.553, 6.292, 5.932], [6.739, 4.906, 8.332], [4.602, 10.347, 5.968], [10.162, 10.208, 6.4], [0.714, 2.523, 7.71], [4.682, 3.587, 5.086], [3.867, 2.398, 7.429], [7.363, 7.196, 14.638], [8.453, 8.937, 13.022], [0.279, 1.008, 5.603], [8.733, 2.03, 8.872], [8.411, 8.597, 9.242], [3.622, 2.554, 5.809], [1.552, 7.504, 10.154], [2.117, 1.513, 12.21], [3.311, 8.563, 13.974], [6.201, 0.14, 6.135], [4.479, 6.776, 8.802], [1.812, 8.427, 11.451], [0.652, 1.426, 10.097], [4.22, 1.172, 8.455], [3.28, 1.334, 9.736], [7.399, 4.626, 5.198], [4.439, 8.884, 5.26], [8.222, 4.952, 7.645], [5.248, 6.187, 5.164], [5.85, 1.398, 8.973], [1.017, 6.368, 7.64], [5.783, 4.693, 5.582], [9.318, 7.638, 8.268], [8.168, 1.558, 17.101], [10.22, 5.398, 11.469], [2.247, 9.825, 10.813], [2.647, 1.149, 13.702], [0.476, 8.666, 12.353], [8.778, 4.847, 6.099], [7.27, 7.941, 10.164], [7.301, 9.563, 6.638], [8.658, 9.953, 5.859], [0.826, 5.408, 12.648], [5.776, 8.223, 12.44], [10.303, 7.266, 7.024], [1.524, 1.166, 14.865], [10.142, 0.188, 7.954], [4.367, 7.405, 7.329], [7.214, 2.197, 9.542], [7.586, 9.566, 8.24], [0.325, 8.695, 6.37], [10.347, 1.604, 8.722], [0.586, 2.57, 6.095], [8.885, 2.114, 13.942], [6.732, 8.081, 6.235], [9.329, 9.225, 10.434], [4.614, 7.802, 10.061], [8.981, 9.42, 21.899], [5.481, 6.697, 22.099], [1.982, 8.171, 23.484], [7.385, 5.638, 20.356], [3.723, 1.775, 23.908], [0.228, 0.334, 22.378], [5.474, 4.167, 21.902], [0.228, 5.583, 22.385], [1.556, 9.681, 17.589], [5.483, 8.17, 23.489], [5.8, 0.929, 18.141], [9.821, 4.494, 17.954], [7.229, 0.333, 22.386], [10.09, 6.747, 15.652], [7.227, 1.772, 23.913], [0.061, 0.19, 20.288], [0.231, 9.466, 23.852], [1.979, 6.696, 22.096], [2.045, 1.482, 19.023], [5.602, 5.983, 19.318], [1.978, 1.447, 22.092], [4.55, 5.139, 13.712], [8.975, 2.919, 23.489], [1.87, 9.891, 19.727], [3.797, 0.044, 20.286], [3.757, 5.912, 20.288], [9.01, 1.11, 18.998], [3.235, 2.644, 16.924], [1.976, 2.918, 23.486], [7.234, 9.466, 23.862], [10.168, 2.697, 19.847], [9.142, 4.206, 11.763], [3.731, 7.027, 23.908], [7.44, 0.02, 20.11], [3.119, 8.306, 19.168], [6.562, 3.031, 17.518], [2.0, 1.105, 16.85], [8.823, 5.468, 16.667], [0.228, 1.772, 23.909], [3.729, 5.583, 22.383], [8.98, 6.697, 22.098], [3.321, 8.206, 17.104], [1.897, 6.555, 19.449], [8.978, 1.45, 22.096], [1.536, 3.171, 19.956], [0.311, 5.347, 20.292], [3.733, 9.469, 23.86], [0.232, 7.024, 23.913], [10.306, 4.092, 15.436], [8.842, 4.366, 19.67], [5.486, 9.417, 21.903], [5.479, 1.446, 22.099], [7.698, 2.752, 19.285], [8.982, 8.17, 23.486], [7.228, 5.582, 22.387], [9.254, 9.678, 18.25], [0.565, 8.101, 19.816], [3.728, 0.333, 22.382], [7.219, 4.215, 23.863], [1.985, 9.418, 21.899], [5.031, 4.004, 18.668], [5.475, 2.921, 23.488], [9.073, 7.148, 17.975], [7.211, 5.11, 17.972], [5.553, 9.791, 19.556], [8.97, 4.169, 21.905], [7.233, 7.023, 23.914], [1.976, 4.168, 21.902], [10.36, 8.388, 16.993], [0.221, 4.215, 23.859], [3.724, 4.218, 23.86], [4.286, 6.403, 17.667], [0.08, 1.671, 17.088], [5.771, 1.891, 15.753], [1.576, 7.048, 17.494], [2.203, 4.514, 18.649], [7.554, 1.991, 11.124], [5.569, 0.113, 16.4], [6.746, 9.733, 15.164], [6.978, 4.569, 13.636], [8.749, 8.288, 19.865], [6.148, 2.298, 13.164], [4.604, 7.752, 14.576], [2.842, 7.831, 12.574], [7.852, 3.082, 12.67], [5.879, 6.536, 13.514], [5.196, 3.42, 14.331], [2.752, 5.076, 15.736], [1.244, 5.896, 14.654], [9.231, 9.131, 15.53], [7.903, 3.703, 16.021], [3.641, 2.408, 14.048], [3.697, 10.366, 16.244], [3.671, 4.422, 17.262], [5.237, 9.041, 17.624], [9.39, 2.492, 15.773], [2.241, 8.188, 15.187], [6.407, 7.925, 19.607], [5.314, 4.228, 16.13]]}, "structure_after_r2SCAN": {"cell_angstrom": [10.5, 10.5, 29.0], "elements": "O Si O O Si O O O Si O O O Si Si O O Si O O Si Si Si O O O O O O O Si Si O O Si O Si Si O Si O O O O O O O Si O O Si O Si O Si O Si O O O Si O O O Si O O Si Si O O O O O O Hf O O Hf O Hf O Hf O O Hf O O O O O O Hf O O Hf Hf O O Hf O Hf O O O O O O Hf Hf Hf O Hf O Hf Hf O Hf O O O O Hf O O O Hf Hf O O Hf O O O Hf O O Hf O O O Hf O O O O O O O O Ta O O Ce O O O Ta Ta Ta O Ce O O O O Ta O Ta O O O", "tags": "111010011110011110000000011011011100110100001000111110100110100100001011222122221211212122112121111122112111112221121122112212211222121112221221111111111111111111111111111", "positions_angstrom": [[9.437, 6.726, 11.394], [9.526, 8.318, 11.762], [5.988, 6.169, 8.928], [5.727, 4.44, 7.174], [5.965, 7.555, 10.987], [9.86, 3.636, 5.774], [4.069, 10.345, 7.513], [6.247, 6.074, 11.64], [8.147, 8.672, 14.471], [6.818, 3.759, 9.455], [3.415, 10.183, 13.478], [3.89, 1.062, 5.17], [5.192, 7.603, 5.958], [2.052, 0.887, 10.692], [0.566, 5.11, 9.9], [3.191, 5.788, 9.005], [1.592, 6.14, 9.162], [2.062, 2.992, 5.523], [9.553, 6.292, 5.932], [6.739, 4.906, 8.332], [4.602, 10.347, 5.968], [10.162, 10.208, 6.4], [0.714, 2.523, 7.71], [4.682, 3.587, 5.086], [3.867, 2.398, 7.429], [7.482, 7.125, 14.579], [8.479, 8.813, 12.876], [0.279, 1.008, 5.603], [8.739, 2.063, 8.771], [8.423, 8.605, 9.229], [3.622, 2.554, 5.809], [1.604, 7.438, 10.141], [2.12, 1.541, 12.154], [3.354, 8.62, 13.922], [6.201, 0.14, 6.135], [4.479, 6.776, 8.802], [1.859, 8.38, 11.42], [0.632, 1.399, 10.098], [4.22, 1.172, 8.455], [3.269, 1.319, 9.722], [7.399, 4.626, 5.198], [4.439, 8.884, 5.26], [8.222, 4.952, 7.645], [5.248, 6.187, 5.164], [5.848, 1.395, 8.945], [1.017, 6.368, 7.64], [5.783, 4.693, 5.582], [9.318, 7.638, 8.268], [8.572, 1.502, 16.807], [10.27, 5.316, 11.337], [2.234, 9.798, 10.788], [2.745, 1.182, 13.601], [0.522, 8.567, 12.32], [8.778, 4.847, 6.099], [7.268, 8.012, 10.185], [7.301, 9.563, 6.638], [8.658, 9.953, 5.859], [0.928, 5.335, 12.46], [5.699, 8.203, 12.462], [10.303, 7.266, 7.024], [1.636, 1.215, 14.794], [10.142, 0.188, 7.954], [4.367, 7.405, 7.329], [7.232, 2.181, 9.474], [7.586, 9.566, 8.24], [0.325, 8.695, 6.37], [10.347, 1.604, 8.722], [0.586, 2.57, 6.095], [9.14, 2.024, 13.759], [6.732, 8.081, 6.235], [9.405, 9.197, 10.381], [4.611, 7.786, 10.074], [9.494, 9.441, 21.691], [5.995, 6.718, 21.89], [2.495, 8.192, 23.276], [7.902, 5.62, 20.126], [4.236, 1.796, 23.7], [0.741, 0.356, 22.17], [5.988, 4.189, 21.694], [0.741, 5.605, 22.177], [2.014, 9.688, 17.425], [5.997, 8.191, 23.281], [6.244, 0.958, 17.956], [10.279, 4.551, 17.735], [7.742, 0.354, 22.177], [10.517, 6.661, 15.382], [7.74, 1.794, 23.705], [0.542, 0.195, 20.055], [0.745, 9.487, 23.643], [2.492, 6.718, 21.888], [2.55, 1.468, 18.828], [6.131, 6.013, 19.108], [2.491, 1.468, 21.884], [4.639, 5.127, 13.62], [9.489, 2.941, 23.281], [2.366, 9.862, 19.538], [4.293, 0.051, 20.087], [4.275, 5.922, 20.096], [9.568, 1.144, 18.699], [3.618, 2.689, 16.696], [2.489, 2.94, 23.277], [7.748, 9.488, 23.653], [10.708, 2.716, 19.678], [9.212, 4.124, 11.627], [4.244, 7.048, 23.7], [7.953, 0.011, 19.876], [3.58, 8.286, 18.982], [7.03, 3.056, 17.292], [2.398, 1.136, 16.739], [9.228, 5.506, 16.488], [0.741, 1.793, 23.701], [4.242, 5.605, 22.175], [9.494, 6.718, 21.889], [3.707, 8.15, 16.891], [2.393, 6.552, 19.297], [9.491, 1.471, 21.888], [2.076, 3.12, 19.827], [0.784, 5.372, 20.101], [4.247, 9.49, 23.652], [0.746, 7.045, 23.704], [10.821, 3.97, 15.164], [9.414, 4.375, 19.5], [6.0, 9.438, 21.695], [5.992, 1.467, 21.891], [8.264, 2.79, 18.975], [9.496, 8.192, 23.278], [7.742, 5.603, 22.178], [9.807, 9.698, 17.975], [1.057, 8.1, 19.72], [4.242, 0.354, 22.174], [7.732, 4.236, 23.655], [2.498, 9.439, 21.69], [5.51, 3.98, 18.476], [5.989, 2.942, 23.28], [9.584, 7.19, 17.735], [7.579, 5.208, 17.679], [6.052, 9.81, 19.368], [9.483, 4.19, 21.697], [7.746, 7.044, 23.706], [2.489, 4.189, 21.694], [10.848, 8.375, 16.645], [0.734, 4.236, 23.651], [4.238, 4.239, 23.652], [4.72, 6.404, 17.507], [0.465, 1.711, 17.046], [6.116, 1.956, 15.588], [1.994, 7.052, 17.373], [2.692, 4.488, 18.545], [7.657, 1.875, 11.01], [5.898, 0.152, 16.243], [6.989, 9.705, 14.994], [7.074, 4.434, 13.503], [9.313, 8.368, 19.622], [6.295, 2.16, 13.05], [4.601, 7.775, 14.634], [2.893, 7.798, 12.562], [7.994, 2.939, 12.558], [5.937, 6.517, 13.497], [5.417, 3.357, 14.21], [3.094, 5.189, 15.717], [1.647, 5.726, 14.394], [9.475, 8.989, 15.314], [8.407, 3.7, 15.817], [3.8, 2.384, 13.907], [4.045, 10.458, 15.988], [4.119, 4.441, 17.139], [5.565, 9.099, 17.439], [9.844, 2.42, 15.54], [2.266, 8.326, 15.125], [6.892, 7.942, 19.344], [5.702, 4.281, 15.931]]}, "run_times": ["melt and quench of 2 cells with the learned potential PET-MAD, 64 runs (171 atoms): 2,213 to 5,624 s each on 4 vCPUs (AMD EPYC, Intel Xeon).", "r²SCAN relaxation, 128 runs (171 atoms): 453 to 12,162 s each on 16 vCPUs (AMD EPYC, Intel Xeon).", "HSE06 single point, 4 runs (171 atoms): 829 to 1,451 s each on 16 vCPUs (Intel Xeon)."]}